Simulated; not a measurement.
{"formula": "In7GaO12", "space_group": "C2/c", "property": "self-trapping of a carrier as a small polaron", "of": {"carrier": "electron"}, "method": {"name": "r²SCAN supercell at one k-point, searched from several distortions in PBEsol, with the carrier's self-interaction avoided by taking its energy from an orbital of the distorted, neutral cell and its forces from a run with a twentieth of it", "program": "VASP 6.6.1, with our DFT code for the permittivities", "known_error": "In 34 cases in oxides and halides, of which only three were free holes, it agreed with measurement on whether a carrier traps itself."}, "notes": ["Only a few of the crystal's bonds and sites were distorted, so a trap elsewhere isn't ruled out.", "The remaining notes are on the crystal's structure and ground state.", "The gap of an oxide of Zn, Cd, In or tetravalent Sn in r²SCAN is often half the real one."], "caution": "Some of these results are doubtful; see the notes after them.", "values": {"trapping_energy_eV": 0.0}, "structure": {"cell": {"a": 14.171, "b": 10.045, "c": 10.043, "beta": 134.84}, "sites": [["In", "4a", 0, 0, 0], ["In", "4e", 0, 0.2204, 0.25], ["In", "4e", 0, 0.7093, 0.25], ["In", "8f", 0.2148, 0.2512, 0.7178], ["In", "8f", 0.2446, 0.4973, 0.5299], ["Ga", "4b", 0, 0.5, 0], ["O", "8f", 0.0841, 0.3729, 0.4545], ["O", "8f", 0.098, 0.1341, 0.7419], ["O", "8f", 0.1269, 0.3665, 0.0392], ["O", "8f", 0.1336, 0.4155, 0.7617], ["O", "8f", 0.1346, 0.1396, 0.2293], ["O", "8f", 0.1398, 0.0983, 0.5065]], "relaxed_in": "r²SCAN", "starting_structure": "an ordered model of a disordered alloy, made by putting other elements into a structure from the Materials Project or the Crystallography Open Database and relaxing it with the learned potential PET-OMat"}, "ground_state": {"method": "r²SCAN", "program": "our DFT code", "energy_above_hull_meV_per_atom": 19, "magnetic_order": "none"}, "notes_on_the_results": {"notes": ["The supercell has 80 atoms, and its images lie 10.0 Å apart. In that cell, at one mean-value k-point, away from Γ, VASP relaxed four starting distortions with PBEsol, in which none bound the electron, and then the likeliest of them with r²SCAN. In r²SCAN, at that k-point, the undistorted cell's lowest empty orbital is 48% on O, 46% on In and 6% on Ga, counting only what lies within spheres about the atoms, which would miss much of it if it is s-like.", "No self-trapped electron was found. From the likeliest starting structure it spread too far to count as localised in both functionals, even when the forces that it exerts on the atoms were artificially increased. So the trapping energy is given as 0. A large polaron, wider than the cell, isn't ruled out.", "A starting distortion around a single atom was calculated for In, and for no other element. A lower state may have been missed, since the starting structures covered three of the five sites of In."]}, "run_times": {"this_property": ["Our DFT code, r²SCAN single point (40 atoms, 24 k-points): 13 s on 4 vCPUs (AMD EPYC).", "Our DFT code, r²SCAN DFPT Γ-point phonons, permittivity and Born charges with their ground state (40 atoms, 3×3×3 k-mesh, further k-points of its own for the field's response): 6.8 min on 16 vCPUs (AMD EPYC).", "pydefect, finite-size charge corrections: 2 s on 4 vCPUs (AMD EPYC)."]}}